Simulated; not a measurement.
{"material": "GaN with Li on 12.5% of the cation sites and Ta on 12.5% of the cation sites, stress-free", "wanted": "its permittivity, stiffness and piezoelectric constants", "series": ["GaN with 6 Li on cation sites and 6 X on cation sites, in a cell of 48 formula units, stress-free: the element X changes", "GaN with n Li on cation sites and n Ta on cation sites, in a cell of 48 formula units, stress-free: the number n changes"], "method": "Plane-wave PAW DFT in our DFT code, at 0 K, in a neutral periodic cell of 48 formula units, Ga36Li6Ta6N48, with a smooth cutoff centred at 570 eV (510 in HSE06). Structures were searched with the learned potential PET-MAD, and relaxed on the forces of r²SCAN+rVV10. The cations are in one fixed quasi-random arrangement. The cell's a and c are relaxed, and it keeps its hexagonal shape. Values in r²SCAN, PBEsol, LDA and HSE06 are each relaxed again in that functional, on its own lattice. Gaps are between the last filled and the first empty level on four k-points that include Γ, after a search for lower electronic states. Optical permittivities and Born charges are by perturbation theory, on k-points that our DFT code refines. The ions' harmonic response, the stiffness and the Berry phases are by finite differences on a shifted 2×2×2 k-mesh, and in HSE06 on those four points.", "definitions": "Permittivities are relative and at fixed strain, stiffnesses are at fixed field, and piezoelectric constants are the proper ones. All are those of one domain, with no part from moving walls, hopping defects or a change of phase. Axis 3 is c, from a cation to the anion that it bonds along c, and the tensors are averaged about it. d33f = e33/C33 and e31f = e31 − e33·C13/C33 are a clamped film's, kt² = e33²/(e33² + ε₀·ε33·C33), and the sound speed is the longitudinal one at open circuit. The effective polar frequency is that at which one vibration with all the Born charges' strength would give the ions' part of the permittivity. The shifts are means along axis 3, for a field or a strain along it, and linearity is tested only there. Coordinations are Hoppe's effective ones.", "known_errors": ["Mean errors of r²SCAN+rVV10 against measurements at room temperature, with marks that were set beforehand: undoped wurtzites' stiffness, 5% on 15 values (mark 10%); undoped wurtzites' piezoelectric constants, 17% on 6 values (mark 20%); undoped wurtzites' static permittivity, 8% on 5 values (mark 15%); d33 in wurtzite alloys other than AlScN, 57% on 4 values (mark 30%), which misses; their gain in d33, 37% on 6 changes with doping (mark 50%); wurtzites' optical permittivity, 12% on 11 values (mark 10%) and 37% on 5 changes with doping (mark 50%), which misses.", "For GaN alone, the sizes were off by these amounts: static permittivity +0 to +1% (2 values); stiffness −2 to +5% (5 values); optical permittivity +1% (1 value).", "Most alloys' measured values are films' or resonators', and laboratories differ by up to about half, so that error may not all be the method's. Strained films, GaN's piezoelectric constants and hosts other than AlN, GaN and ZnO weren't checked against measurements.", "Against denser k-meshes, in three alloys, the semilocal permittivities, stiffnesses and e33 moved by 0.2% at most, and the shears' e by under 2%.", "In 8 polar cells VASP, along our DFT code's patterns of shifts, differed on average by 12.6% in the ions' part of ε33, 1.2% in e33 and 0.3% in C33.", "In 12 nitride alloys, the standard deviation between two or three quasi-random arrangements was 0 to 8% in e33, 1 to 12% in d33f and 0 to 5% in ε33."], "doubts": ["Some of these results are doubtful; see the notes after them."], "phases": {"wurtzite": {"static_permittivity_33": {"r²SCAN+rVV10": 22.87, "r²SCAN": 22.78, "PBEsol": 23.38, "LDA": 22.35, "HSE06": 20.5}, "static_permittivity_11": {"r²SCAN+rVV10": 11.6, "r²SCAN": 11.64, "PBEsol": 12.47, "LDA": 12.15, "HSE06": 11.26}, "optical_permittivity_33": {"r²SCAN+rVV10": 6.38, "r²SCAN": 6.31, "PBEsol": 7.18, "LDA": 7.11, "HSE06": 5.75}, "optical_permittivity_11": {"r²SCAN+rVV10": 5.98, "r²SCAN": 5.93, "PBEsol": 6.65, "LDA": 6.58, "HSE06": 5.48}, "e33_C_per_m2": {"r²SCAN+rVV10": -0.22, "r²SCAN": -0.43, "PBEsol": -0.29, "LDA": -0.08, "HSE06": -0.37}, "e31_C_per_m2": {"r²SCAN+rVV10": -0.56, "r²SCAN": -0.5, "PBEsol": -0.57, "LDA": -0.63, "HSE06": -0.51}, "e15_C_per_m2": {"r²SCAN+rVV10": -0.22, "r²SCAN": -0.18, "PBEsol": -0.21, "LDA": -0.24, "HSE06": -0.18}, "d33_pm_per_V": {"r²SCAN+rVV10": 0.2, "r²SCAN": -1.2, "PBEsol": -0.2, "LDA": 1.1, "HSE06": -0.9}, "d31_pm_per_V": {"r²SCAN+rVV10": -1.4, "r²SCAN": -1.0, "PBEsol": -1.5, "LDA": -1.8, "HSE06": -1.1}, "d15_pm_per_V": {"r²SCAN+rVV10": -2.7, "r²SCAN": -2.2, "PBEsol": -2.9, "LDA": -3.0, "HSE06": -2.2}, "d33f_pm_per_V": {"r²SCAN+rVV10": -0.96, "r²SCAN": -1.98, "PBEsol": -1.4, "LDA": -0.35, "HSE06": -1.75}, "e31f_C_per_m2": {"r²SCAN+rVV10": -0.48, "r²SCAN": -0.33, "PBEsol": -0.45, "LDA": -0.59, "HSE06": -0.35}, "thickness_coupling_kt2_percent": {"r²SCAN+rVV10": 0.1, "r²SCAN": 0.4, "PBEsol": 0.2, "LDA": 0.0, "HSE06": 0.4}, "C33_GPa": {"r²SCAN+rVV10": 228, "r²SCAN": 218, "PBEsol": 208, "LDA": 231, "HSE06": 213}, "C11_GPa": {"r²SCAN+rVV10": 280, "r²SCAN": 278, "PBEsol": 263, "LDA": 279, "HSE06": 281}, "C12_GPa": {"r²SCAN+rVV10": 129, "r²SCAN": 124, "PBEsol": 121, "LDA": 131, "HSE06": 124}, "C13_GPa": {"r²SCAN+rVV10": 91, "r²SCAN": 87, "PBEsol": 86, "LDA": 94, "HSE06": 87}, "C44_GPa": {"r²SCAN+rVV10": 81, "r²SCAN": 82, "PBEsol": 75, "LDA": 79, "HSE06": 84}, "sound_speed_along_c_km_per_s": {"r²SCAN+rVV10": 5.96, "r²SCAN": 5.87, "PBEsol": 5.7, "LDA": 5.92, "HSE06": 5.8}, "gap_eV": {"r²SCAN+rVV10": 0.76, "r²SCAN": 0.78, "PBEsol": 0.52, "LDA": 0.45, "HSE06": 1.61}, "lattice_constants_A": {"r²SCAN+rVV10": [3.248, 5.086], "r²SCAN": [3.254, 5.107], "PBEsol": [3.252, 5.095], "LDA": [3.222, 5.042], "HSE06": [3.256, 5.103]}, "what_explains_them_in_r²SCAN+rVV10": {"c_over_a": 1.566, "mean_u": 0.3941, "least_and_most_buckling_of_a_column_A": [0.16, 0.67], "volume_per_cation_site_A3": 23.23, "density_g_per_cm3": 6.419, "by_element": {"Ga": {"coordination": 3.8, "bond_A": 1.939, "bader_charge_e": 1.65, "born_charge_11_33_e": [2.73, 2.87], "shift_against_N_pm_per_MV_per_cm": 0.49, "shift_against_N_pm_per_percent_of_strain": 0.72}, "Ta": {"coordination": 3.9, "bond_A": 1.959, "bader_charge_e": 2.52, "born_charge_11_33_e": [3.96, 5.09], "shift_against_N_pm_per_MV_per_cm": 1.26, "shift_against_N_pm_per_percent_of_strain": -1.04}, "Li": {"coordination": 3.7, "bond_A": 2.018, "bader_charge_e": 0.87, "born_charge_11_33_e": [0.94, 1.0], "shift_against_N_pm_per_MV_per_cm": 0.91, "shift_against_N_pm_per_percent_of_strain": -0.33}, "N": {"coordination": 3.8, "bond_A": 1.955, "bader_charge_e": -1.66, "born_charge_11_33_e": [-2.66, -2.91]}}, "largest_shear_stress_that_the_held_shape_leaves_GPa": 0.6, "effective_polar_frequency_11_33_per_cm": [495, 315], "ions'_part_of_the_permittivity_33": {"linear": 16.49, "between fields of ±1 MV/cm": 16.54}, "with_the_ions_clamped": {"e33_C_per_m2": -0.68, "C33_GPa": 404}, "ions'_part_of_e33_C_per_m2": {"linear": 0.46, "between strains of ±0.5%": 0.48}}}}, "changes": {"from": "GaN, stress-free", "the wurtzite phase's static permittivity along c": {"r²SCAN+rVV10": 12.33, "r²SCAN": 12.15, "PBEsol": 12.19, "LDA": 11.65, "HSE06": 10.22, "methods_agree_on_the_sign": "yes"}, "the wurtzite phase's e33, in C/m²": {"r²SCAN+rVV10": -1.01, "r²SCAN": -1.16, "PBEsol": -1.04, "LDA": -0.89, "HSE06": -1.14, "methods_agree_on_the_sign": "yes"}, "the wurtzite phase's d33 with its plane clamped, in pm/V": {"r²SCAN+rVV10": -2.92, "r²SCAN": -3.8, "PBEsol": -3.36, "LDA": -2.33, "HSE06": -3.67, "methods_agree_on_the_sign": "yes"}, "the wurtzite phase's thickness coupling kt², in %": {"r²SCAN+rVV10": -1.5, "r²SCAN": -1.0, "PBEsol": -1.3, "LDA": -1.7, "HSE06": -1.2, "methods_agree_on_the_sign": "yes"}, "the wurtzite phase's C33, in GPa": {"r²SCAN+rVV10": -176, "r²SCAN": -181, "PBEsol": -174, "LDA": -178, "HSE06": -188, "methods_agree_on_the_sign": "yes"}}, "r²SCAN+rVV10_structure_of_the_wurtzite_phase": {"cell_A": [[9.743, 0.0, 0.0], [0.0, 11.25, 0.0], [0.0, 0.0, 10.172]], "fractional_positions": {"Ga": "0.9959 0.9997 0.0048; 0.1668 0.2453 0.0003; 0.0070 0.1609 0.2564; 0.1629 0.4058 0.2539; 0.0014 0.9970 0.5075; 0.1693 0.2393 0.5120; 0.0025 0.1677 0.7544; 0.1650 0.4102 0.7515; 0.9997 0.4979 0.9989; 0.0032 0.6734 0.2638; 0.1699 0.9249 0.2613; 0.9980 0.5004 0.5106; 0.1661 0.7582 0.5213; 0.9863 0.6595 0.7484; 0.1777 0.9417 0.7492; 0.3381 0.1664 0.2526; 0.4961 0.3987 0.2553; 0.4958 0.2392 0.5323; 0.3308 0.4936 0.9992; 0.5086 0.7603 0.9857; 0.4993 0.9356 0.2532; 0.4958 0.7664 0.5133; 0.4939 0.9195 0.7593; 0.8329 0.2420 0.9997; 0.6551 0.1623 0.2531; 0.6635 0.9972 0.5044; 0.8327 0.2388 0.5072; 0.6774 0.1564 0.7525; 0.8303 0.4117 0.7545; 0.6642 0.4995 0.9863; 0.8321 0.7582 0.9999; 0.8310 0.9302 0.2566; 0.6683 0.4991 0.5148; 0.8376 0.7578 0.5078; 0.6676 0.6691 0.7503; 0.8336 0.9195 0.7602", "Ta": "0.1696 0.7514 0.9296; 0.4968 0.2505 0.9314; 0.3264 0.6706 0.2208; 0.3304 0.4988 0.4948; 0.8338 0.4134 0.2484; 0.6686 0.6695 0.2503", "Li": "0.3403 0.0021 0.0042; 0.3355 0.0012 0.4980; 0.3251 0.1568 0.7453; 0.5019 0.4281 0.7419; 0.3511 0.6579 0.7386; 0.6640 0.9960 0.0034", "N": "0.0009 0.0003 0.1956; 0.1638 0.2485 0.1927; 0.9997 0.1644 0.4446; 0.1577 0.4180 0.4425; 0.9993 0.0026 0.6974; 0.1564 0.2530 0.6949; 0.9994 0.1664 0.9468; 0.1640 0.4184 0.9458; 0.9996 0.5018 0.1972; 0.1587 0.7529 0.1913; 0.0011 0.6652 0.4535; 0.1541 0.9086 0.4473; 0.9966 0.4960 0.6983; 0.1631 0.7449 0.7273; 0.9929 0.6627 0.9476; 0.1583 0.9155 0.9466; 0.3298 0.0030 0.2035; 0.5026 0.2490 0.1777; 0.3371 0.1899 0.4410; 0.5073 0.4189 0.4471; 0.3397 0.9929 0.6869; 0.5107 0.2486 0.7243; 0.3289 0.1745 0.9483; 0.4964 0.4261 0.9474; 0.3295 0.4941 0.2057; 0.5034 0.7539 0.1992; 0.3285 0.6700 0.4307; 0.5115 0.9127 0.4370; 0.3180 0.4960 0.6741; 0.5101 0.7494 0.6938; 0.3373 0.6648 0.9917; 0.4994 0.9133 0.9438; 0.6693 0.0036 0.1998; 0.8357 0.2493 0.1981; 0.6626 0.1693 0.4490; 0.8345 0.4140 0.4381; 0.6714 0.9964 0.6932; 0.8356 0.2493 0.6949; 0.6740 0.1667 0.9438; 0.8333 0.4142 0.9524; 0.6639 0.4988 0.1953; 0.8359 0.7513 0.1987; 0.6746 0.6631 0.4371; 0.8346 0.9178 0.4461; 0.6808 0.5061 0.6968; 0.8345 0.7527 0.6955; 0.6718 0.6650 0.9507; 0.8416 0.9140 0.9459"}}, "notes_on_the_results": {"doubts": ["In PBEsol and LDA the wurtzite phase's gap is under 0.6 eV, where a functional's error in the gap can weigh heavily on the responses.", "The methods disagree widely on the wurtzite phase's d33 with its plane clamped, in pm/V: from -1.98 to -0.35."]}, "run_times": ["one phase's search with PET-MAD, and its r²SCAN+rVV10 relaxations in our DFT code, 2 runs (96 atoms): 333 to 367 s each on 8 vCPUs (Intel Xeon).", "r²SCAN+rVV10 relaxations and responses to fields and strains, for 1 phase, in our DFT code (96 atoms): 3,693 s on 16 vCPUs (AMD EPYC).", "the phases relaxed again in r²SCAN, in our DFT code, with steps from PET-MAD (96 atoms): 85 s on 8 vCPUs (Intel Xeon).", "r²SCAN relaxations and responses to fields and strains, for 1 phase, in our DFT code (96 atoms): 3,108 s on 16 vCPUs (AMD EPYC).", "the phases relaxed again in PBEsol, in our DFT code, with steps from PET-MAD (96 atoms): 58 s on 8 vCPUs (Intel Xeon).", "PBEsol relaxations and responses to fields and strains, for 1 phase, in our DFT code (96 atoms): 1,768 s on 16 vCPUs (AMD EPYC).", "the phases relaxed again in LDA, in our DFT code, with steps from PET-MAD (96 atoms): 73 s on 8 vCPUs (Intel Xeon).", "LDA relaxations and responses to fields and strains, for 1 phase, in our DFT code (96 atoms): 2,175 s on 16 vCPUs (Intel Xeon).", "HSE06 relaxations and responses to fields and strains, for 1 phase, in our DFT code (96 atoms): 11,338 s on 16 vCPUs (AMD EPYC)."]}